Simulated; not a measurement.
{"formula": "Ba2BS6", "space_group": "P2_1/c", "property": "Bader charges", "method": {"name": "r²SCAN+rVV10, with Bader's analysis of the density", "program": "our DFT code", "known_error": "In our tests on over 100 crystals, our DFT code's and VASP's mean charges of an element differed by 0.01 e in the median, and by about 0.3 e at most, in perchlorates, where our DFT code's match a calculation with all the electrons."}, "notes": ["Sites are numbered by element in the order of the structure's list, and are given only where an element's atoms differ by 0.05 e or more.", "A Bader charge is not an oxidation state: in a salt it's usually smaller, and in an alloy it also counts how the atoms share the space.", "Our own script averages the atoms' charges, and gives any maximum of the density on a bond between two like atoms of a non-metal or metalloid to those atoms.", "The remaining notes are on the crystal's structure and ground state.", "The gap in r²SCAN+rVV10 is typically 20 to 30% too narrow, by our tests."], "structure": {"cell": {"a": 9.151, "b": 13.025, "c": 16.758, "beta": 115.18}, "sites": [["Ba", "4e", 0.0018, 0.2134, 0.2229], ["Ba", "4e", 0.1779, 0.0285, 0.6255], ["Ba", "4e", 0.3285, 0.5272, 0.6587], ["Ba", "4e", 0.4644, 0.2504, 0.5105], ["B", "4e", 0.2151, 0.0163, 0.4182], ["B", "4e", 0.4016, 0.2489, 0.7422], ["S", "4e", 0.0405, 0.5576, 0.7135], ["S", "4e", 0.0971, 0.0991, 0.9157], ["S", "4e", 0.1064, 0.1303, 0.4251], ["S", "4e", 0.1913, 0.6102, 0.9521], ["S", "4e", 0.2159, 0.64, 0.4791], ["S", "4e", 0.2564, 0.2172, 0.1326], ["S", "4e", 0.2929, 0.0023, 0.9592], ["S", "4e", 0.344, 0.62, 0.2975], ["S", "4e", 0.3499, 0.1621, 0.8101], ["S", "4e", 0.359, 0.0553, 0.3741], ["S", "4e", 0.3875, 0.7085, 0.2057], ["S", "4e", 0.4793, 0.5718, 0.8591]], "relaxed_in": "r²SCAN+rVV10", "starting_structure": "a measured one from the Crystallography Open Database"}, "values": {"mean_charges_e": {"Ba": 1.52, "B": 1.73, "S": -0.79}, "charges_of_unlike_sites_e": {"S1": -0.62, "S2": -0.13, "S3": -1.29, "S4": -1.3, "S5": -0.59, "S6": -1.3, "S7": -0.19, "S8": -0.68, "S9": -1.3, "S10": -0.73, "S11": -0.74, "S12": -0.67}, "mean_basin_volumes_Å3": {"Ba": 26.6, "B": 4.1, "S": 28.1}}, "ground_state": {"method": "r²SCAN+rVV10", "program": "our DFT code", "energy_above_hull_meV_per_atom": 6, "magnetic_order": "none"}, "run_times": {"this_property": ["Our DFT code, r²SCAN+rVV10 single point with Bader charges (72 atoms, 24 k-points): 78 s on 16 vCPUs (AMD EPYC)."]}}